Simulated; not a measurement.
{"formula": "Sr2Pt4In3Ga", "space_group": "P-4m2", "property": "electric field gradients and quadrupole couplings", "method": {"name": "r²SCAN", "program": "dft", "known_error": "These runs use's own PAW data, which differ from the ground state's."}, "notes": ["The gradients are for atoms at rest. Vzz is the tensor's principal value of largest size. A coupling is the size of eQVzz/h, for the isotope's tabulated quadrupole moment Q (Stone, IAEA, INDC(NDS)-0833, 2021). A site's number counts its element's sites in the structure's order.", "Spin–orbit coupling is left out, which can move the gradients at and beside Pt and In. In our tests it moved some heavy elements' by next to nothing, and Bi's in Bi₂Se₃ by over half."], "caution": "Some of these results are doubtful; see the notes after them.", "structure": {"cell": {"a": 4.709, "c": 10.235}, "sites": [["Sr", "2g", 0, 0.5, 0.2412], ["Pt", "1a", 0, 0, 0], ["Pt", "1b", 0.5, 0.5, 0], ["Pt", "2g", 0, 0.5, 0.6159], ["In", "1c", 0.5, 0.5, 0.5], ["In", "2g", 0, 0.5, 0.8742], ["Ga", "1d", 0, 0, 0.5]], "relaxed_in": "r²SCAN", "starting_structure": "a calculated one from the Alexandria database"}, "values": {"sites": {"Sr": {"Vzz_1e21_V_per_m2": -0.45, "asymmetry": 0.18, "isotope": "87Sr", "quadrupole_coupling_size_MHz": 3.3, "highest_NQR_line_MHz": 0.549}, "Pt1": {"Vzz_1e21_V_per_m2": 17.5, "asymmetry": 0.0, "Vzz_axis": "along c"}, "Pt2": {"Vzz_1e21_V_per_m2": 17.3, "asymmetry": 0.0, "Vzz_axis": "along c"}, "Pt3": {"Vzz_1e21_V_per_m2": -3.82, "asymmetry": 0.0, "Vzz_axis": "along c (towards a neighbouring In)"}, "In1": {"Vzz_1e21_V_per_m2": 6.63, "asymmetry": 0.0, "isotope": "115In", "quadrupole_coupling_size_MHz": 124, "highest_NQR_line_MHz": 20.6}, "In2": {"Vzz_1e21_V_per_m2": -5.12, "asymmetry": 0.01, "isotope": "115In", "quadrupole_coupling_size_MHz": 95.5, "highest_NQR_line_MHz": 15.9}, "Ga": {"Vzz_1e21_V_per_m2": 2.77, "asymmetry": 0.0, "isotope": "69Ga", "quadrupole_coupling_size_MHz": 11.4, "highest_NQR_line_MHz": 5.72}}}, "ground_state": {"method": "r²SCAN", "program": "dft", "energy_above_hull_meV_per_atom": 60, "magnetic_order": "none"}, "notes_on_the_results": {"notes": ["By Löwdin's projections in the DFT code, Pt1's d orbitals hold 9.17 electrons, and dxy + dx²−y² − (dxz + dyz)/2 − dz² is −0.06, with z along the axis of Vzz; Pt2's d orbitals hold 9.17 electrons, and dxy + dx²−y² − (dxz + dyz)/2 − dz² is −0.05, with z along the axis of Vzz; Pt3's d orbitals hold 9.11 electrons, and dxy + dx²−y² − (dxz + dyz)/2 − dz² is −0.03, with z along the axis of Vzz. These counts move charge from anions to cations, so they compare only between sites with like neighbours, and to about 0.03 electron. A positive imbalance makes Vzz more positive, but uneven p orbitals, which aren't counted, often outweigh it.", "The gradient at Pt1, Pt2 and Pt3 is what is left of large parts that cancel.", "At Sr, In1, In2 and Ga, a coarser mesh of k-points may change the gradient by up to a quarter, or by 0.04 × 10²¹ V/m² where it is small.", "We haven't compared a gradient at Pt1, Pt2 and Pt3 with measurement, so the known error doesn't cover it."]}, "run_times": {"this_property": ["r²SCAN single point with electric field gradients (10 atoms, 1,800 k-points): 1.7 min on 4 vCPUs (Intel Xeon).", "r²SCAN single point with electric field gradients on a coarser k-mesh as a check (10 atoms, 784 k-points): 56 s on 4 vCPUs (Intel Xeon).", "r²SCAN single point (10 atoms, 384 k-points): 43 s on 4 vCPUs (AMD EPYC).", "Together these used 13 vCPU-minutes."]}}